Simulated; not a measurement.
{"material": "amorphous Sb₃₇S₆₃", "family": "infrared chalcogenide glasses", "design": {"base": "S", "second": "Sb", "second_percent": 37, "third": null, "third_percent": 0, "fourth": null, "fourth_percent": 0}, "nominal_atomic_percent": {"S": 63.0, "Sb": 37.0}, "method": "One cell of this glass. A learned potential (a NEP) made a melt of about 100 atoms at 1400 K. The DFT code then cooled it on r²SCAN+rVV10's own forces, from 1200 to 300 K at 14 K/ps under 0.3 GPa, at Γ, with large-core PAW datasets, a cutoff of 300 eV, a smearing of 0.15 eV, steps of 7 fs and a loose convergence of the electrons. It then relaxed the atoms and the volume at 0 K, with its usual datasets. One cell's values scatter about the glass's. The load was chosen to bring six trial glasses near their measured densities when a learned potential cooled them. So fast a quench leaves more disorder than a real glass has, and the composition may really crystallise or unmix. The DFT code calculated the cells in r²SCAN+rVV10 at Γ, without spin. A cell counts as relaxed if no force is over 0.15 eV/Å. A learned potential proposes how the ions follow a strain or a field, and directions in which it slides are pinned. That can leave one cell's modulus a fifth too high. The moduli are Voigt's averages, an upper bound. Neighbours are counted within 0.4 Å of the sum of their covalent radii but not across four-membered rings, and their means are over the atoms. The mean bond length averages each kind of bond's median. The formation energy is from the elements' crystals, in the same build and at the same cutoff but on their own k-meshes, with no correction. The electrons' responses are plain r²SCAN's. ε∞ and the Born charges are by perturbation theory, on a shifted 2×2×2 mesh. The spectrum is the DFT code's, of independent electrons on a 2×2×2 mesh, with the empty bands raised by HSE06's shift. Tauc's line is fitted where α is 100,000 to 400,000 per cm. The index is at 1550 nm, from that spectrum alone. The index leaves out the defects' absorption, below the Tauc gap or under 0.25 eV in r²SCAN. From that cut up to the foot of the range of Tauc's fit, or to 0.2 eV above the cut if that is higher, ε₂ is capped by a curve of Tauc's form, (1 − cut/E)², which is scaled to meet the spectrum there, so that ε₂ falls to zero with no step. That shape is a choice. The cut, and the share of ε₂ that the cap keeps, are the whole glass's. A nearly gapless cell's index can be a fifth from the others'. In plain r²SCAN this cell's gap is 1.65 eV at Γ, but 1.54 eV on the spectrum's mesh, so a gap at Γ overstates its band gap.", "check_against_measurements": "None of these values has been checked against measurements.", "atoms_in_the_cell": {"S": 62, "Sb": 36}, "density_g_per_cm3": 3.811, "youngs_modulus_gpa": null, "mean_coordination": 2.388, "mean_bond_length_angstrom": 2.464, "formation_energy_ev_per_atom": -0.192, "static_dielectric_constant": 16.884, "refractive_index": 2.674, "tauc_gap_ev": null, "bulk_modulus_gpa": null, "shear_modulus_gpa": null, "electronic_dielectric_constant": 7.41, "hse06_gap_between_levels_at_gamma_ev": 2.088, "failures": [], "structure_relaxed_by_dft": {"cubic_cell_side_angstrom": 14.054, "positions_angstrom": {"S": [[11.99, 12.858, 13.7], [2.681, 8.039, 7.762], [3.703, 12.808, 4.684], [12.663, 4.729, 12.644], [11.511, 12.597, 11.695], [6.369, 4.631, 9.841], [8.259, 12.549, 7.124], [9.234, 3.783, 11.412], [12.928, 11.77, 5.453], [5.605, 12.628, 10.241], [1.969, 3.7, 12.958], [2.75, 12.852, 8.17], [13.198, 10.671, 2.46], [10.972, 0.674, 5.625], [8.78, 6.792, 4.806], [7.767, 9.551, 2.702], [7.557, 3.182, 0.937], [4.387, 11.337, 0.843], [2.197, 1.183, 1.617], [2.055, 1.289, 10.458], [3.061, 10.214, 10.719], [3.621, 9.42, 3.91], [12.904, 6.066, 5.014], [7.961, 4.561, 2.43], [13.031, 0.284, 2.552], [13.035, 8.163, 7.9], [9.787, 9.671, 8.747], [3.313, 6.495, 10.812], [12.552, 4.538, 8.19], [7.179, 11.352, 10.243], [9.469, 0.912, 2.464], [14.036, 11.089, 9.118], [5.581, 2.434, 12.442], [0.122, 7.859, 11.418], [13.214, 6.9, 1.409], [7.436, 13.41, 13.48], [3.665, 2.752, 4.947], [5.914, 8.036, 12.381], [9.392, 9.45, 12.308], [5.31, 6.164, 3.757], [11.931, 3.437, 2.672], [1.754, 4.554, 2.345], [0.918, 11.142, 13.158], [5.572, 0.383, 2.316], [2.827, 4.378, 7.857], [8.181, 12.129, 0.847], [4.867, 1.664, 8.613], [6.548, 6.714, 7.436], [0.328, 2.615, 5.586], [7.229, 1.286, 5.104], [7.393, 8.421, 1.021], [10.045, 10.315, 5.25], [4.726, 5.347, 0.376], [9.004, 3.741, 7.62], [13.155, 0.285, 8.55], [10.743, 6.743, 10.32], [5.063, 10.474, 7.241], [7.989, 0.825, 9.807], [0.711, 12.645, 5.115], [9.845, 5.684, 0.165], [6.424, 4.429, 3.83], [12.93, 1.675, 11.883]], "Sb": [[13.771, 13.536, 10.871], [6.515, 4.193, 7.473], [5.199, 12.921, 7.768], [9.917, 2.377, 9.517], [2.026, 8.995, 12.506], [6.54, 7.764, 5.242], [11.561, 5.757, 2.87], [9.386, 2.333, 4.586], [3.685, 2.98, 2.46], [8.7, 8.114, 10.362], [12.792, 10.549, 0.048], [1.958, 4.432, 5.456], [11.855, 6.931, 13.408], [5.017, 13.62, 0.064], [9.895, 8.557, 3.561], [12.225, 12.21, 7.859], [4.354, 3.318, 10.455], [0.541, 3.251, 11.035], [4.355, 8.406, 9.554], [11.162, 13.234, 3.671], [2.459, 1.296, 8.008], [1.573, 6.247, 9.038], [8.212, 10.115, 6.905], [7.602, 13.541, 3.386], [12.282, 3.795, 5.758], [12.576, 9.238, 10.043], [0.588, 2.96, 0.841], [2.868, 10.805, 5.956], [10.687, 3.466, 13.423], [9.13, 12.773, 9.468], [5.042, 11.29, 3.265], [4.869, 7.727, 0.506], [0.708, 12.616, 2.589], [7.162, 10.236, 13.143], [11.176, 6.534, 7.835], [6.677, 4.534, 13.077]]}}, "notes_on_the_results": {"why_null": "Values of tauc_gap_ev that aren't known to be sound are left out. Values of youngs_modulus_gpa, bulk_modulus_gpa and shear_modulus_gpa that aren't known to be sound are left out."}, "run_times": ["melt and quench on a learned NEP in LAMMPS, and an anneal on PET-MAD-S 1.6, of which only 4 hot melts are used here, 6 runs (98 to 102 atoms): 1,258 to 1,349 s each on 4 vCPUs (AMD EPYC).", "r²SCAN+rVV10 dynamics in the DFT code, for one of a quench's four stages, 16 runs (98 to 102 atoms): 216 to 320 s each on one H100.", "r²SCAN+rVV10 relaxation, 4 runs (98 to 102 atoms): 42 to 168 s each on 8 vCPUs (AMD EPYC, Intel Xeon).", "r²SCAN optical spectrum and HSE06 levels in the DFT code, 4 runs (98 to 102 atoms): 68 to 128 s each on 16 vCPUs (AMD EPYC, Intel Xeon).", "r²SCAN+rVV10 elastic constants in the DFT code, with the ions' moves proposed by the learned potential PET-MAD-S 1.6, 4 runs (98 to 102 atoms): 133 to 246 s each on 16 vCPUs (AMD EPYC, Intel Xeon).", "r²SCAN response to a field in the DFT code, 4 runs (98 to 102 atoms): 16 to 19 s each on one H100.", "r²SCAN+rVV10 force constants in the DFT code, along moves proposed by the learned potential PET-MAD-S 1.6, 4 runs (98 to 102 atoms): 82 to 216 s each on 16 vCPUs (AMD EPYC, Intel Xeon)."]}